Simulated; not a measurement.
{"formula": "Co4Al3Ge", "space_group": "Pmmm", "property": "surface energy and work function", "of": {"face": "(0 0 1)", "terminations": ["CoGe, with Co at 1.94 Å beneath it as cut", "Co, with Al at 0.09 Å beneath it as cut"]}, "method": {"name": "r²SCAN on a slab", "program": "dft", "known_error": "In our r²SCAN tests on four faces of Fe and Ni, work functions were 0.25 to 1.0 eV too low, and Fe's mean surface energy matched measurement; other magnets' are untested."}, "notes": ["The slab was started in the crystal's magnetic order, and no other was tried at the face.", "The surface stress is rough: in our test on one face of a metal, it went from 0.8 to 1.9 N/m with the mesh and the thickness.", "The moments are sizes, for each element's outermost atoms, however deep those lie. Each is within a sphere whose radius is about 0.4 of its atom's shortest bond, so a change in that bond at the face changes the value by that alone.", "The cut breaks 17.3 Al–Ge (2.81 to 2.89 Å), 17.3 Co–Al (2.50 Å), 17.3 Co–Co (2.75 to 2.83 Å) and 17.3 Co–Ge (2.42 Å) bonds per nm², for the two new faces together.", "The slab's two sides differ, so its energy and stress are their means, and any pair of numbers is in the order of the terminations.", "The slab is bare and stoichiometric. A learned potential (PET-OMat) chose its cut and starting positions, from which r²SCAN relaxed it, with its middle held. A reconstruction may have been missed, and no other thickness was tried.", "The remaining notes are on the crystal's structure and ground state.", "r²SCAN puts the magnetic metals Cr, Fe and Co too low in energy beside many of their compounds, so one that has been made can seem unstable, most of all where that element is among its competing phases.", "r²SCAN can give a metal moments that are too large, or that the real one lacks, and can choose the wrong order."], "caution": "The crystal's structure or ground state is in some doubt; see the notes after the results.", "values": {"mean_surface_energy_J_per_m2": 1.75, "work_function_eV": [4.63, 4.69], "mean_tensile_surface_stress_averaged_over_directions_N_per_m": 3.4, "outer_atoms_move_out_from_slab_middle_A": [{"Co": -0.01, "Ge": 0.05}, {"Co": -0.08}], "moment_within_spheres_of_topmost_atoms_μB": [{"Co": 1.19}, {"Co": 1.15}], "their_moment_within_spheres_in_the_crystal_μB": [{"Co": 0.78}, {"Co": 0.77}]}, "structure": {"cell": {"a": 2.887, "b": 3.994, "c": 7.982}, "sites": [["Co", "1a", 0, 0, 0], ["Co", "1c", 0, 0, 0.5], ["Co", "2r", 0, 0.5, 0.2565], ["Al", "1f", 0.5, 0.5, 0], ["Al", "2s", 0.5, 0, 0.2448], ["Ge", "1h", 0.5, 0.5, 0.5]], "relaxed_in": "r²SCAN", "starting_structure": "a calculated one from the Alexandria database", "slab": {"atoms": 32, "thickness_A": 16.0, "surface_cell": {"a": 2.89, "b": 7.99, "gamma": 90.0}}}, "ground_state": {"method": "r²SCAN", "program": "dft", "energy_above_hull_meV_per_atom": 27, "magnetic_order": "antiferromagnetic"}, "notes_on_the_results": {"notes": ["The remaining notes are on the crystal's structure and ground state.", "In its magnetic order, a distortion strains the crystal by up to 1.4%, which is averaged out in the structure that is given."]}, "run_times": {"this_property": ["The learned potential PET-OMat, first guess at the structure, which DFT may not use (16 atoms): 11 s on 4 vCPUs (AMD EPYC).", "The learned potential PET-OMat, screening and relaxations of candidate slabs, 3 runs (at most 96 atoms): from 25 s (1 face) to 1.7 min (12 faces) on 16 vCPUs, summing to 2.8 min.", "r²SCAN relaxation in a fixed cell, 4 runs (spin-polarised, cell with vacuum): from 80 s (32 atoms, 65 k-points, 5 steps) to 4.5 min (48 atoms, 26 k-points, 6 steps) on 16 vCPUs, summing to 10 min.", "r²SCAN single point, 7 runs (spin-polarised): from 45 s (16 atoms, 1,083 k-points) to 3.0 min (48 atoms, 57 k-points, cell with vacuum) on 16 vCPUs, summing to 13 min.", "Together these used 6.9 vCPU-hours.", "These runs were for 4 cuts of its faces together."]}}